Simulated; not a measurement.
{"formula": "Hf2Co3Ga4", "space_group": "Fmmm", "property": "relaxed structure and formation energy", "method": {"name": "r²SCAN", "program": "dft", "known_error": "On magnetic metals in our tests, it missed measured formation enthalpies by 0.08 eV per atom and volumes by 2% on average. Its competing phases and elements may have used any of our builds. Put on one zero, their energies agreed within 0.13 meV per atom in nine of ten, but about one magnetic run in fifty ended in another state."}, "notes": ["A learned potential took the relaxation's first steps, and DFT finished it. No distortion of lower symmetry was looked for, except any that an order of spins or orbitals brings, so the crystal may be unstable against one.", "The values with spin–orbit coupling rest on a further run, with no atom moved and the spins started along c. All the others leave it out.", "The hull is built from a list of measured and predicted phases of these elements, in the same method. Most of those were relaxed by a learned potential and then loosely by DFT, which in a few left the potential's cell as it was.", "In our tests the cohesive energies of 22 transition metals missed by 0.4 eV per atom on average, and a compound carries its elements' errors in proportion.", "The states at the Fermi level are averaged over about 0.1 eV.", "A label such as Co1 counts that element's sites, in the structure's order.", "The formation energy is relative to hcp Hf, ferromagnetic fcc Co (lower in r²SCAN than its usual form) and α-Ga.", "Our list of phases has no other structure of this formula, so none was compared.", "r²SCAN puts the magnetic metals Cr, Fe and Co too low in energy beside many of their compounds, so one that has been made can seem unstable, most of all where that element is among its competing phases. In our tests, the formation energies of CoSb, Co₂P, Zr₂Co, HfCo₂, FeGe, FeSi and Cr₃Si lay about 0.1 to 0.2 eV per atom above measured ones, but those of Pt's alloys with Cr or Fe (CrPt₃, FePt, FePt₃ and Fe₃Pt) lay about as far below.", "r²SCAN can give a metal moments that are too large, or that the real one lacks, and can choose the wrong order."], "caution": "Some of these results are doubtful; see the notes after them.", "values": {"formation_energy_eV_per_atom": -0.328, "energy_above_hull_meV_per_atom": 113, "cohesive_energy_eV_per_atom": 4.58, "band_gap_eV": 0.0, "states_at_fermi_level_per_eV_per_atom": 0.53, "unenhanced_sommerfeld_coefficient_mJ_per_K2_per_mol_of_atoms": 1.26, "density_g_per_cm3": 10.34, "volume_Å3_per_atom": 14.5, "magnetic_order": "antiferromagnetic", "kind_of_order_is_decided_in_this_method": true, "net_moment_μB_per_formula_unit": 0.0, "formation_energy_with_spin_orbit_eV_per_atom": -0.329, "band_gap_with_spin_orbit_eV": 0.0, "states_at_fermi_level_with_spin_orbit_per_eV_per_atom": 0.54, "dimensions_of_bonding": 3, "is_polar": false, "nearest_neighbours_Å": {"Co–Ga": 2.43, "Hf–Co": 2.89}, "neighbours": {"Hf": "6 Co (4 at 2.89 and 2 at 2.91 Å), 1 Hf at 2.91 Å and 8 Ga (2 at 2.93, 4 at 2.94 and 2 at 2.97 Å)", "Co1": "4 Ga at 2.43 Å, 4 Co at 2.49 Å and 4 Hf at 2.91 Å [icosahedron]", "Co2": "4 Ga at 2.45 Å, 4 Co (2 at 2.49 and 2 at 2.52 Å) and 4 Hf at 2.89 Å [icosahedron]", "Ga": "3 Co (1 at 2.43 and 2 at 2.45 Å), 4 Ga (1 at 2.55, 1 at 2.85 and 2 at 2.91 Å) and 4 Hf (1 at 2.93, 2 at 2.94 and 1 at 2.97 Å)"}, "lowest_mixture_of_other_formulas": [{"formula": "HfCoGa2", "space_group": "I4mm", "share_of_atoms": 0.593, "formation_energy_eV_per_atom": -0.478, "structure_is_from": "the Materials Project"}, {"formula": "Co2HfGa", "space_group": "Fm-3m", "share_of_atoms": 0.296, "formation_energy_eV_per_atom": -0.457, "structure_is_from": "the Materials Project"}, {"formula": "CoGa2", "space_group": "P4/mmm", "share_of_atoms": 0.111, "formation_energy_eV_per_atom": -0.204, "structure_is_by_analogy": true}], "energy_above_that_mixture_meV_per_atom": 113}, "structure": {"cell": {"a": 5.031, "b": 8.615, "c": 12.047}, "sites": [["Hf", "8i", 0, 0, 0.3794], ["Co", "4a", 0, 0, 0], ["Co", "8e", 0.25, 0.25, 0], ["Ga", "16m", 0, 0.1652, 0.1633]], "relaxed_in": "r²SCAN", "before_relaxation": {"source": "a calculated one from the Alexandria database", "space_group": "Fmmm", "cell": {"a": 5.066, "b": 8.702, "c": 12.099}, "sites": [["Hf", "8i", 0, 0, 0.3798], ["Co", "4a", 0, 0, 0], ["Co", "8e", 0.25, 0.25, 0], ["Ga", "16m", 0, 0.1638, 0.1638]]}}, "notes_on_the_results": {"notes": ["In its magnetic order, a distortion shifts atoms by up to 0.02 Å, which is averaged out in the structure that is given."]}, "run_times": {"relaxation_and_ground_state": ["The learned potential PET-OMat, first guess at the structure, which DFT may not use (9 atoms): 11 s on 4 vCPUs (Intel Xeon).", "r²SCAN single point, 7 runs (9 atoms): from 6 s (245 k-points, light settings) to 30 s (245 k-points, spin-polarised, light settings) on 4 vCPUs, summing to 2.0 min.", "r²SCAN single point, 11 runs (spin-polarised): from 10 s (18 atoms, 120 k-points, light settings) to 4.7 min (36 atoms, 192 k-points) on 16 vCPUs, summing to 12 min.", "r²SCAN relaxation, 9 runs: from 12 s (9 atoms, 672 k-points, 4 steps) to 4.6 min (36 atoms, 90 k-points, spin-polarised, 5 steps) on 16 vCPUs, summing to 9.2 min.", "r²SCAN single point (18 atoms, 120 k-points, spin-polarised, light settings): 2.8 min on 16 vCPUs (AMD EPYC).", "r²SCAN single point (9 atoms, 75 k-points, spin-polarised): 2.8 min on 4 vCPUs (Intel Xeon).", "r²SCAN single point with band energies (36 atoms, 192 k-points, bands at 244 k-points, spin-polarised): 7.3 min on 16 vCPUs (AMD EPYC).", "r²SCAN single point with density of states (36 atoms, 48 k-points, 384-point k-mesh for the density of states, spin-polarised): 3.8 min on 16 vCPUs (AMD EPYC).", "r²SCAN+SOC single point with density of states (36 atoms, 48 k-points, 384-point k-mesh for the density of states): 14 min on 16 vCPUs (AMD EPYC).", "Together these used 13 vCPU-hours."]}}